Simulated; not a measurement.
{"formula": "Ba2Mn2F11", "space_group": "P3_2", "property": "band gap and magnetic moments under pressure", "method": {"name": "r²SCAN+U (U = 1.7 eV on Mn), from cells of slightly less and more volume with the shape and atoms relaxed, at 0 K", "program": "dft", "known_error": "In our tests of r²SCAN on nine mostly stiff crystals without moments, the gap's dE/d ln V was on average 1.0 eV from the measured one and its dE/dP 7 meV per GPa, though a soft crystal's error per GPa can be many times that, and those tests say nothing of a magnet's slopes."}, "notes": ["The remaining notes are on the crystal's structure and ground state.", "In our tests on five chlorides and bromides, the gap in r²SCAN with a U was up to 1.5 eV too narrow. We have tested no fluoride, whose gap may be several eV too narrow.", "r²SCAN+U can choose the wrong magnetic order, or give one to a crystal that really has none."], "caution": "Some of these results are doubtful; see the notes after them.", "values": {"gap_slope_with_pressure_meV_per_GPa": -22.8, "gap_slope_with_log_volume_eV": 0.91, "least_direct_gap_slope_with_log_volume_eV": 0.91, "log_moment_slope_with_log_volume": 0.04, "hydrostatic_bulk_modulus_GPa": 40.0}, "structure": {"cell": {"a": 7.483, "c": 13.639}, "sites": [["Ba", "3a", 0.033, 0.1824, 0], ["Ba", "3a", 0.0818, 0.4765, 0.5084], ["Mn", "3a", 0.133, 0.7345, 0.092], ["Mn", "3a", 0.4445, 0.1606, 0.5871], ["F", "3a", 0.053, 0.25, 0.6619], ["F", "3a", -0.0123, 0.757, 0.505], ["F", "3a", 0.0238, 0.2505, 0.328], ["F", "3a", 0.2194, 0.1723, 0.8274], ["F", "3a", 0.1518, 0.4783, 0.8596], ["F", "3a", 0.3074, 0.6683, 0.0285], ["F", "3a", 0.4748, 0.368, 0.6718], ["F", "3a", 0.2853, 0.2142, 0.5056], ["F", "3a", 0.5476, 0.5894, 0.834], ["F", "3a", 0.5999, 0.0959, 0.6646], ["F", "3a", 0.6573, 0.3283, 0.1912]], "relaxed_in": "r²SCAN+U (U = 1.7 eV on Mn)", "starting_structure": "a calculated one from the Materials Project"}, "ground_state": {"method": "r²SCAN+U", "program": "dft", "energy_above_hull_meV_per_atom": 67, "band_gap_eV": 1.43, "magnetic_order": "ferromagnetic", "kind_of_order_is_decided_in_this_method": false}, "notes_on_the_results": {"notes": ["With 2% less and more volume (steps of 0.02 in ln V), and the shape and atoms relaxed, in the same magnetic order, the pressure changes by +0.87 and −0.73 GPa, which is a bulk modulus of 40.0 GPa. Each 1% of volume changes a by 0.39% and c by 0.23%.", "The r²SCAN+U gap changes by −19 meV when squeezed and by +18 meV when stretched, so dE/d ln V is 0.91 eV and dE/dP is −22.8 meV per GPa.", "The gap stays direct, so the least direct gap has nearly the same slope.", "The integral of the spin density's size, which is 0.50 μB per atom, changes by −0.08% when squeezed and by +0.08% when stretched, so d ln m/d ln V is 0.04. The net moment doesn't change.", "A slope of under 1 eV in the volume is within the method's error, so even its sign is unsure.", "The remaining notes are on the crystal's structure and ground state.", "The crystal's relaxation moved far from the starting structure.", "The magnetic order is undecided, since the lowest states are too close to rank with confidence."]}, "run_times": {"this_property": ["r²SCAN+U relaxation in a fixed cell, 5 runs (45 atoms, 75 k-points, spin-polarised): from 2.0 min (5 steps) to 3.5 min (8 steps) on 16 vCPUs (AMD EPYC), summing to 14 min.", "r²SCAN+U single point with band energies, 3 runs (45 atoms, 75 k-points, bands at 18 k-points, spin-polarised): 66 to 92 s each on 16 vCPUs (AMD EPYC), summing to 3.9 min.", "Together these used 4.7 vCPU-hours."]}}